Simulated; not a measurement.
{"formula": "Ba3Au2Bi2", "space_group": "C2/m", "property": "Bader charges", "method": {"name": "r²SCAN+rVV10, with Bader's analysis of the density", "program": "our DFT code", "known_error": "In our tests on over 100 crystals, our DFT code's and VASP's mean charges of an element differed by 0.01 e in the median, and by about 0.3 e at most, in perchlorates, where our DFT code's match a calculation with all the electrons."}, "notes": ["Sites are numbered by element in the order of the structure's list, and are given only where an element's atoms differ by 0.05 e or more.", "A Bader charge is not an oxidation state: in a salt it's usually smaller, and in an alloy it also counts how the atoms share the space.", "Our own script averages the atoms' charges, and gives any maximum of the density on a bond between two like atoms of a non-metal or metalloid to those atoms.", "Electrons between the atoms, as in an electride, count as an atom's unless the density has a maximum there.", "The values leave out spin–orbit coupling."], "values": {"mean_charges_e": {"Ba": 1.28, "Au": -0.81, "Bi": -1.1}, "charges_of_unlike_sites_e": {"Ba1": 1.32, "Ba2": 1.25}, "mean_basin_volumes_Å3": {"Ba": 29.5, "Au": 31.6, "Bi": 47.3}}, "structure": {"cell": {"a": 12.293, "b": 4.967, "c": 8.559, "beta": 109.5}, "sites": [["Ba", "2a", 0, 0, 0], ["Ba", "4i", 0.1714, 0, 0.6571], ["Au", "4i", 0.3032, 0, 0.0564], ["Bi", "4i", 0.4611, 0, 0.6657]], "relaxed_in": "r²SCAN+rVV10", "starting_structure": "a calculated one from the Alexandria database"}, "ground_state": {"method": "r²SCAN+rVV10", "program": "our DFT code", "energy_above_hull_meV_per_atom": 78, "magnetic_order": "none"}, "run_times": {"this_property": ["Our DFT code, r²SCAN+rVV10 single point with Bader charges (7 atoms, 400 k-points): 15 s on 16 vCPUs (AMD EPYC)."]}}